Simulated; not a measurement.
{"formula": "RbMgHgBr5", "space_group": "C2/c", "property": "electric field gradients and quadrupole couplings", "method": {"name": "r²SCAN+rVV10", "program": "dft", "known_error": "These runs use's own PAW data, which differ from the ground state's."}, "notes": ["The gradients are for atoms at rest. Vzz is the tensor's principal value of largest size. A coupling is the size of eQVzz/h, for the isotope's tabulated quadrupole moment Q (Stone, IAEA, INDC(NDS)-0833, 2021). A site's number counts its element's sites in the structure's order.", "Spin–orbit coupling is left out, which can move the gradients at and beside Hg. In our tests it moved some heavy elements' by next to nothing, and Bi's in Bi₂Se₃ by over half.", "We haven't compared a gradient at Hg with measurement, so the known error doesn't cover it.", "The remaining notes are on the crystal's structure and ground state.", "The gap of a halide in r²SCAN+rVV10 is typically 25 to 35% too narrow, by our tests."], "caution": "Some of these results are doubtful; see the notes after them.", "values": {"sites": {"Rb": {"Vzz_1e21_V_per_m2": 3.13, "asymmetry": 0.76, "isotope": "87Rb", "quadrupole_coupling_size_MHz": 10.1, "highest_NQR_line_MHz": 5.52}, "Mg": {"Vzz_1e21_V_per_m2": -0.98, "asymmetry": 0.97, "isotope": "25Mg", "quadrupole_coupling_size_MHz": 4.74, "highest_NQR_line_MHz": 1.26}, "Hg": {"Vzz_1e21_V_per_m2": -8.98, "asymmetry": 0.74, "Vzz_axis": "at 52° to its shortest bond (to Br)", "isotope": "201Hg", "quadrupole_coupling_size_MHz": 84.0, "highest_NQR_line_MHz": 45.7}, "Br1": {"Vzz_1e21_V_per_m2": 17.7, "asymmetry": 0.31, "isotope": "79Br", "quadrupole_coupling_size_MHz": 132, "highest_NQR_line_MHz": 67.3}, "Br2": {"Vzz_1e21_V_per_m2": 27.0, "asymmetry": 0.37, "isotope": "79Br", "quadrupole_coupling_size_MHz": 201, "highest_NQR_line_MHz": 103}, "Br3": {"Vzz_1e21_V_per_m2": 29.3, "asymmetry": 0.34, "isotope": "79Br", "quadrupole_coupling_size_MHz": 219, "highest_NQR_line_MHz": 111}}}, "structure": {"cell": {"a": 9.087, "b": 12.283, "c": 9.829, "beta": 109.9}, "sites": [["Rb", "4e", 0, 0.3479, 0.25], ["Mg", "4a", 0, 0, 0], ["Hg", "4e", 0, 0.6815, 0.25], ["Br", "4e", 0, 0.0686, 0.25], ["Br", "8f", 0.1159, 0.1979, 0.5901], ["Br", "8f", 0.1965, 0.4337, 0.9635]], "relaxed_in": "r²SCAN+rVV10", "starting_structure": "a calculated one from the Alexandria database"}, "ground_state": {"method": "r²SCAN+rVV10", "program": "dft", "energy_above_hull_meV_per_atom": 48, "magnetic_order": "none"}, "notes_on_the_results": {"notes": ["Where the asymmetry is near 1, Vzz's sign and axis say little."]}, "run_times": {"this_property": ["r²SCAN+rVV10 single point with electric field gradients (16 atoms, 84 k-points): 23 s on 4 vCPUs (Intel Xeon)."]}}